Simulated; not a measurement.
{"formula": "NiF3", "space_group": "R-3", "property": "refractive index and optical absorption", "method": {"name": "r²SCAN+U by independent particles, moved to HSE06's gap, without excitons, local fields, phonons or spin–orbit coupling", "program": "dft", "known_error": "We have no test on magnets, and in our tests on 54 other crystals with direct gaps over 1.2 eV, it missed the refractive index measured below the gap by 3% on average."}, "notes": ["In a magnet one shift for all transitions is crude, and those within an ion's own shell, which colour many such crystals, are missing.", "The onsets share the error of HSE06's gap. In our tests on 44 magnetic insulators of 3d metals, HSE06 missed the measured gap, mostly an edge of absorption, by 0.7 eV on average, and was usually too wide.", "Coordinates of k are in the reciprocal axes of the conventional cell.", "The remaining notes are on the crystal's structure and ground state.", "In our tests on five chlorides and bromides, the gap in r²SCAN with a U was up to 1.5 eV too narrow. We have tested no fluoride, whose gap may be several eV too narrow.", "r²SCAN+U can choose the wrong magnetic order, or give one to a crystal that really has none."], "values": {"refractive_index_at_long_wavelengths": 2.11, "electronic_permittivity": 4.46, "refractive_index_at_589_nm": 2.4, "refractive_index_at_589_nm_by_polarisation": {"across c": 2.37, "along c": 2.47}, "birefringence_at_long_wavelengths": 0.064, "birefringence_at_589_nm": 0.098, "abbe_number": null, "onset_of_direct_absorption_at_1_per_μm_eV": 2.78, "onset_above_band_gap_eV": 0.33, "onset_of_direct_absorption_at_10_per_μm_eV": 2.82, "direct_absorption_at_589_nm_per_μm": 0, "efficiency_of_an_ideal_solar_cell_0.5_μm_thick_by_direct_absorption_percent": 6.4}, "structure": {"cell": {"a": 4.778, "c": 13.001}, "sites": [["Ni", "3a", 0, 0, 0], ["Ni", "3b", 0, 0, 0.5], ["F", "18f", 0.0212, 0.3687, 0.2462]], "relaxed_in": "r²SCAN+U (U = 2.4 eV on Ni)", "starting_structure": "a calculated one from the Materials Project"}, "ground_state": {"method": "r²SCAN+U", "program": "dft", "energy_above_hull_meV_per_atom": 0, "magnetic_order": "ferromagnetic"}, "notes_on_the_results": {"notes": ["Every transition is moved up by 1.18 eV, which makes the least direct gap 2.78 eV, as in HSE06. The band gap in HSE06 is 2.45 eV, and without a phonon or the flip of a spin nothing is absorbed between the two.", "The transition across r²SCAN+U's least direct gap, at the zone-boundary point k = (0.5, 0, 0.5), is weak: its Kane energy 2|p|²/m is 0.29 eV, as a mean over polarisations (0.43 across c and 0.00 along c). The first transition at that point whose mean Kane energy is 1 eV or more lies 0.16 eV higher. But absorption is strong just above that gap, so the transition across the least direct gap doesn't describe the edge.", "Up to 10 eV, the mean ε₂, smoothed, has peaks of 9.7 at 3.0 eV, 4.8 at 4.4 eV, 1.6 at 6.0 eV and 5.0 at 7.2 eV.", "The mean index rises by 0.4273 from 656 to 486 nm, for an Abbe number of 3.3, which doesn't count, since the crystal absorbs at or near those wavelengths.", "Sunlight (AM1.5G) offers 6.8 mA/cm² above the band gap of 2.45 eV, of which a film 500 nm thick on a mirror, with no reflection at its front, absorbs 3.2. With only the radiative loss of a perfect absorber with that gap, a film's efficiency would be 6.4%."]}, "run_times": {"this_property": ["HSE06 single point with band energies (8 atoms, 98 k-points, bands at 4 k-points, spin-polarised): 76 s on 16 vCPUs (Intel Xeon).", "r²SCAN+U single point with independent-particle optics, 2 runs (8 atoms, 8×8×8 k-mesh, spin-polarised): 82 s (1 k-point for the optics, 22 empty bands) and 10 min (31 empty bands) on 4 vCPUs (Intel Xeon).", "Together these used 67 vCPU-minutes."]}}